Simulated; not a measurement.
{"formula": "Fe3Si", "space_group": "Fm-3m", "property": "vacancy", "of": {"defect": "Si vacancy", "ends_as": "Fe on Si's site beside a vacancy of Fe", "charge": 0}, "method": {"name": "r²SCAN supercell, relaxed in a fixed cell", "program": "dft", "known_error": "In 25 pure metals the vacancy's energy was 0.3 eV from the measured one on average and up to 1.1 eV off; no alloy or metallic compound was checked, and of magnetic compounds only two oxides, whose O vacancies were 0.3 and 0.9 eV too high."}, "notes": ["It is in a ferromagnetic supercell of 64 atoms that repeats every 9.7 Å.", "In the compound the chemical potential of Si is at most its element's, and wherever it is lower, the vacancy costs less by as much.", "The remaining notes are on the crystal's structure and ground state.", "r²SCAN can give a metal moments that are too large, or that the real one lacks, and can choose the wrong order."], "structure": {"cell": {"a": 5.621}, "sites": [["Fe", "4a", 0, 0, 0], ["Fe", "8c", 0.25, 0.25, 0.25], ["Si", "4b", 0.5, 0.5, 0.5]], "relaxed_in": "r²SCAN", "starting_structure": "a measured one from the Crystallography Open Database"}, "values": {"formation_energy_with_its_atom_put_in_its_element_eV": 2.06, "the_same_with_no_atom_moved_eV": 3.33, "element_as": "Si (space group Fd-3m)", "change_of_net_moment_muB": 3.0}, "ground_state": {"method": "r²SCAN", "program": "dft", "energy_above_hull_meV_per_atom": 0, "magnetic_order": "ferromagnetic"}, "notes_on_the_results": {"notes": ["Relaxing moves the nearest atoms: 14 Fe by between 2.38 Å inwards and 0.05 Å outwards. One Fe atom moves into the empty site and leaves its own, so the defect is an antisite beside a vacancy of Fe. The distances that shorten by 0.4 Å or more, to under 3.6 Å, are 3 Fe–Fe from 3.97 to 2.42 Å, 1 Fe–Fe from 4.87 to 2.54 Å and 3 Fe–Fe from 4.66 to 2.86 Å.", "A learned potential (PET-OMat) gave DFT its first guess. It also pushed the atoms around this vacancy to look for other minima, and the lowest that it reached in that way led DFT to the form that counts. Such a search can miss a still lower one. Also relaxed: the same site from its first guess, 0.67 eV higher (its largest move is Fe's 0.14 Å)."]}, "run_times": {"this_property": ["The learned potential PET-OMat, relaxations of a supercell with a vacancy (63 atoms, 1 defect position): 48 s on 16 vCPUs (AMD EPYC).", "r²SCAN relaxation in a fixed cell, 3 runs (3×3×3 k-mesh, spin-polarised): from 5.8 min (63 atoms, 7 steps) to 20 min (63 atoms, 5 steps) on 16 vCPUs, summing to 33 min.", "r²SCAN single point, 2 runs (4 atoms, spin-polarised): 3 s (432 k-points) and 10 s (3,456 k-points) on 4 vCPUs (AMD EPYC).", "r²SCAN single point, 2 runs (63 atoms, spin-polarised): 2.7 min (3×3×3 k-mesh) and 16 min (6×6×6 k-mesh) on 16 vCPUs (AMD EPYC).", "Together these used 14 vCPU-hours.", "Its runs, timed or not, include those on the perfect crystal, but not any shared ones behind its element's energy."]}}